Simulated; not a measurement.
{"formula": "Ba2Au4Zn3In", "space_group": "P-4m2", "property": "electric field gradients and quadrupole couplings", "method": {"name": "r²SCAN", "program": "dft", "known_error": "These runs use's own PAW data, which differ from the ground state's."}, "notes": ["The gradients are for atoms at rest. Vzz is the tensor's principal value of largest size. A coupling is the size of eQVzz/h, for the isotope's tabulated quadrupole moment Q (Stone, IAEA, INDC(NDS)-0833, 2021). A site's number counts its element's sites in the structure's order.", "Spin–orbit coupling is left out, which can move the gradients at and beside Au and In. In our tests it moved some heavy elements' by next to nothing, and Bi's in Bi₂Se₃ by over half."], "caution": "Some of these results are doubtful; see the notes after them.", "structure": {"cell": {"a": 4.756, "c": 10.43}, "sites": [["Ba", "2g", 0, 0.5, 0.2373], ["Au", "1a", 0, 0, 0], ["Au", "1b", 0.5, 0.5, 0], ["Au", "2g", 0, 0.5, 0.6353], ["Zn", "1c", 0.5, 0.5, 0.5], ["Zn", "2g", 0, 0.5, 0.8864], ["In", "1d", 0, 0, 0.5]], "relaxed_in": "r²SCAN", "starting_structure": "a calculated one from the Alexandria database"}, "values": {"sites": {"Ba": {"Vzz_1e21_V_per_m2": -1.95, "asymmetry": 0.35, "isotope": "137Ba", "quadrupole_coupling_size_MHz": 11.1, "highest_NQR_line_MHz": 5.68}, "Au1": {"Vzz_1e21_V_per_m2": 23.3, "asymmetry": 0.0, "Vzz_axis": "along c", "isotope": "197Au", "quadrupole_coupling_size_MHz": 308, "highest_NQR_line_MHz": 154}, "Au2": {"Vzz_1e21_V_per_m2": 23.3, "asymmetry": 0.0, "Vzz_axis": "along c", "isotope": "197Au", "quadrupole_coupling_size_MHz": 308, "highest_NQR_line_MHz": 154}, "Au3": {"Vzz_1e21_V_per_m2": 12.6, "asymmetry": 0.19, "Vzz_axis": "at right angles to c", "isotope": "197Au", "quadrupole_coupling_size_MHz": 167, "highest_NQR_line_MHz": 84.1}, "Zn1": {"Vzz_1e21_V_per_m2": 3.3, "asymmetry": 0.0, "isotope": "67Zn", "quadrupole_coupling_size_MHz": 9.74, "highest_NQR_line_MHz": 2.92}, "Zn2": {"Vzz_1e21_V_per_m2": -2.27, "asymmetry": 0.09, "isotope": "67Zn", "quadrupole_coupling_size_MHz": 6.7, "highest_NQR_line_MHz": 2.01}, "In": {"Vzz_1e21_V_per_m2": -1.73, "asymmetry": 0.0, "isotope": "115In", "quadrupole_coupling_size_MHz": 32.2, "highest_NQR_line_MHz": 5.37}}}, "ground_state": {"method": "r²SCAN", "program": "dft", "energy_above_hull_meV_per_atom": 21, "magnetic_order": "none"}, "notes_on_the_results": {"notes": ["By Löwdin's projections in the DFT code, Au1's d orbitals hold 9.77 electrons, and dxy + dx²−y² − (dxz + dyz)/2 − dz² is 0.00, with z along the axis of Vzz; Au2's d orbitals hold 9.77 electrons, and dxy + dx²−y² − (dxz + dyz)/2 − dz² is 0.00, with z along the axis of Vzz; Au3's d orbitals hold 9.71 electrons, and dxy + dx²−y² − (dxz + dyz)/2 − dz² is −0.02, with z along the axis of Vzz. These counts move charge from anions to cations, so they compare only between sites with like neighbours, and to about 0.03 electron. A positive imbalance makes Vzz more positive, but uneven p orbitals, which aren't counted, often outweigh it.", "The gradient at Au1, Au2 and Au3 is less sure than the known error says. Those of linear gold(I) were 11 to 38% too small, and those of square-planar gold(III) up to 1.9 mm/s off, most of all where the measured one is near zero.", "At Ba, Zn1, Zn2 and In, a coarser mesh of k-points may change the gradient by up to a quarter, or by 0.04 × 10²¹ V/m² where it is small."]}, "run_times": {"this_property": ["r²SCAN single point with electric field gradients (10 atoms, 1,690 k-points): 64 s on 4 vCPUs (Intel Xeon).", "r²SCAN single point with electric field gradients on a coarser k-mesh as a check (10 atoms, 768 k-points): 35 s on 4 vCPUs (Intel Xeon).", "r²SCAN single point (10 atoms, 384 k-points): 46 s on 4 vCPUs (AMD EPYC).", "Together these used 9.7 vCPU-minutes."]}}